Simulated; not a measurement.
{"formula": "MgZrNi10", "space_group": "Pmmm", "property": "relaxed structure and formation energy", "method": {"name": "r²SCAN", "program": "dft", "known_error": "On magnetic metals in our tests, it missed measured formation enthalpies by 0.08 eV per atom and volumes by 2% on average. Its competing phases and elements may have used any of our builds. Put on one zero, their energies agreed within 0.13 meV per atom in nine of ten, but about one magnetic run in fifty ended in another state."}, "notes": ["A learned potential took the relaxation's first steps, and DFT finished it. No distortion of lower symmetry was looked for, except any that an order of spins or orbitals brings, so the crystal may be unstable against one.", "The hull is built from a list of measured and predicted phases of these elements, in the same method. Most of those were relaxed by a learned potential and then loosely by DFT, which in a few left the potential's cell as it was.", "In our tests the cohesive energies of 22 transition metals missed by 0.4 eV per atom on average, and a compound carries its elements' errors in proportion.", "The states at the Fermi level are averaged over about 0.1 eV.", "A label such as Ni1 counts that element's sites, in the structure's order.", "The formation energy is relative to hcp Mg, ω-Zr (lower in r²SCAN than its usual form) and ferromagnetic fcc Ni.", "Our list of phases has no other structure of this formula, so none was compared.", "r²SCAN can give a metal moments that are too large, or that the real one lacks, and can choose the wrong order."], "structure": {"cell": {"a": 3.923, "b": 4.7, "c": 8.107}, "sites": [["Mg", "1a", 0, 0, 0], ["Zr", "1g", 0, 0.5, 0.5], ["Ni", "1d", 0.5, 0, 0.5], ["Ni", "1f", 0.5, 0.5, 0], ["Ni", "2q", 0, 0, 0.3318], ["Ni", "2r", 0, 0.5, 0.1658], ["Ni", "4v", 0.5, 0.2523, 0.2526]], "relaxed_in": "r²SCAN", "before_relaxation": {"source": "a calculated one from the Alexandria database", "space_group": "Pmmm", "cell": {"a": 3.975, "b": 4.748, "c": 8.175}, "sites": [["Mg", "1a", 0, 0, 0], ["Zr", "1g", 0, 0.5, 0.5], ["Ni", "1d", 0.5, 0, 0.5], ["Ni", "1f", 0.5, 0.5, 0], ["Ni", "2q", 0, 0, 0.3321], ["Ni", "2r", 0, 0.5, 0.1662], ["Ni", "4v", 0.5, 0.2523, 0.2526]]}}, "values": {"formation_energy_eV_per_atom": -0.126, "energy_above_hull_meV_per_atom": 67, "cohesive_energy_eV_per_atom": 4.62, "band_gap_eV": 0.0, "states_at_fermi_level_per_eV_per_atom": 0.74, "unenhanced_sommerfeld_coefficient_mJ_per_K2_per_mol_of_atoms": 1.74, "density_g_per_cm3": 7.8, "volume_Å3_per_atom": 12.46, "magnetic_order": "ferromagnetic", "kind_of_order_is_decided_in_this_method": true, "net_moment_μB_per_formula_unit": 4.13, "dimensions_of_bonding": 3, "is_polar": false, "nearest_neighbours_Å": {"Ni–Ni": 2.33, "Mg–Ni": 2.69, "Zr–Ni": 2.71}, "neighbours": {"Mg": "18 Ni (6 at 2.69 to 2.71 and 12 at 3.06 to 3.07 Å)", "Zr": "18 Ni at 2.71 to 3.06 Å", "Ni1": "8 Ni (4 at 2.33 and 4 at 2.39 Å) and 4 Zr at 3.06 Å [icosahedron]", "Ni2": "8 Ni (4 at 2.36 and 4 at 2.38 Å) and 4 Mg at 3.06 Å [distorted icosahedron]", "Ni3": "9 Ni (6 at 2.38 to 2.39 and 3 at 2.71 to 2.73 Å), 1 Mg at 2.69 Å and 2 Zr at 2.72 Å", "Ni4": "9 Ni (6 at 2.38 to 2.39 and 3 at 2.69 to 2.71 Å), 2 Mg at 2.71 Å and 1 Zr at 2.71 Å", "Ni5": "8 Ni at 2.33 to 2.39 Å, 2 Zr at 3.04 Å and 2 Mg at 3.07 Å [distorted icosahedron]"}, "shortest_distances_of_other_pairs_Å": {"Mg–Mg": 3.92, "Zr–Zr": 3.92}, "lowest_mixture_of_other_formulas": [{"formula": "ZrNi5", "space_group": "F-43m", "share_of_atoms": 0.5, "formation_energy_eV_per_atom": -0.302, "structure_is_from": "the Materials Project"}, {"formula": "MgNi2", "space_group": "P6_3/mmc", "share_of_atoms": 0.25, "formation_energy_eV_per_atom": -0.167, "structure_is_from": "the Materials Project"}, {"formula": "Ni", "share_of_atoms": 0.25}], "energy_above_that_mixture_meV_per_atom": 67}, "run_times": {"relaxation_and_ground_state": ["The learned potential PET-OMat, first guess at the structure, which DFT may not use (12 atoms): 18 s on 4 vCPUs (Intel Xeon).", "r²SCAN single point, 2 runs (12 atoms): 10 s (320 k-points, light settings) and 24 s (72 k-points, spin-polarised) on 4 vCPUs (Intel Xeon).", "r²SCAN single point, 24 runs (spin-polarised): from 9 s (12 atoms, 320 k-points, light settings) to 69 s (24 atoms, 160 k-points, light settings) on 16 vCPUs, summing to 11 min.", "r²SCAN relaxation (12 atoms, 252 k-points, spin-polarised, 5 steps): 12 s on 16 vCPUs (AMD EPYC).", "r²SCAN single point, 12 runs (spin-polarised, light settings): from 44 s to 5.1 min (both of those: 12 atoms, 320 k-points) on 16 vCPUs (Intel Xeon), summing to 34 min.", "r²SCAN single point with band energies (12 atoms, 600 k-points, bands at 270 k-points, spin-polarised): 33 s on 16 vCPUs (Intel Xeon).", "Together these used 12 vCPU-hours."]}}